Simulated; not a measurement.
{"formula": "NaAg2BiI6", "space_group": "R3", "property": "relaxed structure and formation energy", "method": {"name": "r²SCAN+rVV10", "program": "dft"}, "notes": ["A learned potential took the relaxation's first steps, and DFT finished it. No distortion of lower symmetry was looked for, except any that an order of spins or orbitals brings, so the crystal may be unstable against one.", "The values with spin–orbit coupling rest on a further run, with no atom moved. All the others leave it out. In our tests on four compounds of Pb, formation energies lay 0.12 eV per atom below measured enthalpies on average without the coupling, and 0.03 below with it.", "The hull is built from a list of measured and predicted phases of these elements, in the same method. Most of those were relaxed by a learned potential and then loosely by DFT, which in a few left the potential's cell as it was.", "In our tests the cohesive energies of 22 transition metals missed by 0.4 eV per atom on average, and a compound carries its elements' errors in proportion.", "Without spin–orbit coupling, which lowers free atoms of Tl, Pb, Bi and Po, the cohesive energy is too high.", "A label such as Ag1 counts that element's sites, in the structure's order.", "The formation energy is relative to bcc Na, fcc Ag, rhombohedral Bi and solid I₂.", "Our list of phases has no other structure of this formula, so none was compared.", "r²SCAN+rVV10 puts Cu's and Ag's filled d levels too high, so such a compound's gap is typically 1 to 2 eV too narrow, and can close.", "With spin–orbit coupling a gap in r²SCAN+rVV10 is usually too narrow, so it needn't be nearer the real one than the gap without."], "values": {"formation_energy_eV_per_atom": -0.573, "energy_above_hull_meV_per_atom": 34, "cohesive_energy_eV_per_atom": 2.45, "band_gap_eV": 1.94, "gap_is_direct": false, "least_direct_gap_eV": 2.01, "density_g_per_cm3": 5.64, "volume_Å3_per_atom": 35.57, "magnetic_order": "none", "formation_energy_with_spin_orbit_eV_per_atom": -0.532, "band_gap_with_spin_orbit_eV": 1.25, "least_direct_gap_with_spin_orbit_eV": 1.28, "dimensions_of_bonding": 3, "is_polar": true, "nearest_neighbours_Å": {"Ag–I": 2.99, "Bi–I": 3.08, "Na–I": 3.12}, "neighbours": {"Na": "6 I (3 at 3.12 and 3 at 3.21 Å) [NaI₆ octahedron, angles 84 to 99°]", "Ag1": "6 I (3 at 3.02 and 3 at 3.06 Å) [AgI₆ octahedron]", "Ag2": "6 I (3 at 2.99 and 3 at 3.10 Å) [AgI₆ octahedron, angles 86 to 94°]", "Bi": "6 I (3 at 3.08 and 3 at 3.09 Å) [BiI₆ octahedron, angles 86 to 95°]", "I1": "2 Ag at 2.99 and 3.06 Å, 1 Bi at 3.09 Å and 1 Na at 3.21 Å", "I2": "2 Ag at 3.02 and 3.10 Å, 1 Bi at 3.08 Å and 1 Na at 3.12 Å"}, "shortest_distances_of_other_pairs_Å": {"Ag–Bi": 3.81, "Na–Ag": 3.82}, "lowest_mixture_of_other_formulas": [{"formula": "AgI", "space_group": "P6_3mc", "share_of_atoms": 0.4, "formation_energy_eV_per_atom": -0.269, "structure_is_from": "the Materials Project"}, {"formula": "BiI3", "space_group": "R-3", "share_of_atoms": 0.4, "formation_energy_eV_per_atom": -0.513, "structure_is_from": "the Materials Project"}, {"formula": "NaI", "space_group": "Fm-3m", "share_of_atoms": 0.2, "formation_energy_eV_per_atom": -1.472, "structure_is_from": "the Materials Project"}], "energy_above_that_mixture_meV_per_atom": 34}, "structure": {"cell": {"a": 7.636, "c": 21.131}, "sites": [["Na", "3a", 0, 0, 0], ["Ag", "3a", 0, 0, 0.1806], ["Ag", "3a", 0, 0, 0.6872], ["Bi", "3a", 0, 0, 0.5069], ["I", "9b", 0.0121, 0.3369, 0.7629], ["I", "9b", 0.027, 0.6907, 0.263]], "relaxed_in": "r²SCAN+rVV10", "before_relaxation": {"source": "a calculated one from the Alexandria database", "space_group": "R3", "cell": {"a": 7.822, "c": 21.322}, "sites": [["Na", "3a", 0, 0, 0], ["Ag", "3a", 0, 0, 0.1883], ["Ag", "3a", 0, 0, 0.7001], ["Bi", "3a", 0, 0, 0.5106], ["I", "9b", 0.0157, 0.3434, 0.7679], ["I", "9b", 0.0388, 0.6959, 0.2675]]}}, "notes_on_the_results": {"notes": ["Through its 6 I, Na shares a face with 1 Ag, edges with 3 Ag, and corners with 3 Ag and 6 Bi. Through its 6 I, Ag1 shares a face with 1 Na, edges with 3 Bi, and corners with 3 Na and 6 Ag (Ag–I–Ag 133 to 139°). Through its 6 I, Ag2 shares a face with 1 Bi, edges with 3 Na, and corners with 6 Ag (Ag–I–Ag 133 to 139°) and 3 Bi. Through its 6 I, Bi shares a face with 1 Ag, edges with 3 Ag, and corners with 6 Na and 3 Ag.", "No moments survive from a start with parallel spins.", "The band gap is indirect, from the zone-boundary point k = (0, 0.5, 1) to Γ. The least direct gap lies at Γ. Here k is in the reciprocal axes of the conventional cell."], "on_the_method": {"known_error": "On compounds with a large volume per atom in our tests, it missed measured formation enthalpies by 0.06 eV per atom and volumes by 1.7% on average. Its competing phases and elements may have used any of our builds. Put on one zero, their energies agreed within 0.13 meV per atom in nine of ten, but about one magnetic run in fifty ended in another state."}}, "run_times": {"relaxation_and_ground_state": ["The learned potential PET-MAD, first guess at the structure, which DFT may not use (10 atoms): 18 s on 4 vCPUs (AMD EPYC).", "r²SCAN+rVV10 single point, 2 runs (10 atoms): 13 s (25 k-points) and 20 s (3×3×3 k-mesh, spin-polarised) on 4 vCPUs (Intel Xeon).", "r²SCAN+rVV10 relaxation (10 atoms, 3×3×3 k-mesh, 7 steps): 42 s on 4 vCPUs (Intel Xeon).", "r²SCAN+rVV10 relaxation (10 atoms, 5×5×5 k-mesh, 2 steps): 6 s on 16 vCPUs (AMD EPYC).", "r²SCAN+rVV10 single point with band energies (10 atoms, 3×3×3 k-mesh, bands at 51 k-points): 10 s on 16 vCPUs (Intel Xeon).", "r²SCAN+rVV10 single point with band energies (10 atoms, 3×3×3 k-mesh, bands at 25 k-points): 33 s on 4 vCPUs (Intel Xeon).", "r²SCAN+rVV10+SOC single point with band energies, 2 runs (10 atoms, 25 k-points): 20 s (bands at 9 k-points) and 31 s (with a search for the band edges over many further k-points) on 16 vCPUs (Intel Xeon).", "Together these used 26 vCPU-minutes."]}}